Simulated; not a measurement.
{"formula": "YCr2O6", "space_group": "P-31m", "property": "magnetic ground state among collinear orders", "method": {"name": "r²SCAN+U (U = 1 eV on Cr)", "program": "dft", "known_error": "On oxides and halides with a U in our tests, it told rightly whether a magnet has a net moment or is an antiferromagnet in 158 of 184, missed measured ordered moments by 0.3 μB on average, and gave an order to 10 of 11 that really have none. Its competing phases and elements may have used any of our builds. Put on one zero, their energies agreed within 0.13 meV per atom in nine of ten, but about one magnetic run in fifty ended in another state."}, "notes": ["The moments are spins alone, and a site's is that within a sphere whose radius is about 0.4 of its atom's shortest bond.", "The polarisation is averaged over about 0.1 eV."], "caution": "Some of these results are doubtful; see the notes after them.", "values": {"magnetic_order": "ferromagnetic", "kind_of_order_is_decided_in_this_method": true, "net_moment_μB_per_formula_unit": 3.0, "magnetisation_T": 0.34, "site_moments_μB": {"Cr": 1.6, "O": -0.14}, "spin_polarisation_at_fermi_level_percent": 100, "whole_band_gap_of_the_insulating_spin_eV": 3.8, "list_of_orders": [{"order": "parallel spins", "energy_meV_per_magnetic_atom": 0}, {"order": "spins opposed in none of the Cr–Cr pairs at 2.86 Å and half at 4.79 Å", "energy_meV_per_magnetic_atom": 25}, {"order": "spins opposed in none of the Cr–Cr pairs at 2.86 Å and all at 4.79 Å", "energy_meV_per_magnetic_atom": 44}, {"order": "spins opposed in 1/3 of the Cr–Cr pairs at 2.86 Å and none at 4.79 Å", "energy_meV_per_magnetic_atom": 109}, {"order": "spins opposed in all of the Cr–Cr pairs at 2.86 Å and all at 4.79 Å", "energy_meV_per_magnetic_atom": 294}]}, "structure": {"cell": {"a": 4.946, "c": 4.793}, "sites": [["Y", "1a", 0, 0, 0], ["Cr", "2d", "1/3", "2/3", 0.5], ["O", "6k", 0.3721, 0, 0.2838]], "relaxed_in": "r²SCAN+U (U = 1 eV on Cr)", "starting_structure": "a calculated one from the Open Quantum Materials Database"}, "ground_state": {"method": "r²SCAN+U", "program": "dft", "energy_above_hull_meV_per_atom": 102}, "notes_on_the_results": {"notes": ["By their coarse meshes of k-points, the list's energies can be several meV off.", "This is the lowest state found from 15 collinear starts. The list's distances and energies, per Cr, are from rougher runs with fewer k-points, on the structure relaxed from parallel spins. With the two compared states relaxed and with the full k-points, the best other state of short period (spins opposed in none of the pairs at 2.86 Å and all at 4.79 Å) lies 43 meV per Cr higher. An order that turns over less often, as with two layers up and two down, or unevenly, as with one spin in four, lies closer to parallel spins, at +24 meV per Cr with the full k-points, but isn't counted as the best other state. The list leaves out further states, from +127 up.", "The Cr ions lie on a symmetry axis and, by a rough count from the net moment, may have their d level partly filled, and no run started from a Jahn–Teller distortion that alternates from ion to ion. So r²SCAN+U could have missed a gap that needs such a distortion, or an order of the orbitals or charges.", "The electrons with a U may settle in several states, and this is the lowest that a search found in this cell.", "It is a half-metal, with its gap in the minority spin.", "The crystal comes out as a metal with its U, which suits insulators: a U favours moments, and an order of charges or orbitals that would open a gap can be missed."]}}